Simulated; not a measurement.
{"series": "Core levels of the products of the adsorption of SiCl4 on bare Al₂O₃", "what_changes": "its form and face", "about": "These values are gathered from the members' own records, and the series may have further members that aren't given here. A pair of members is compared in the methods that have both. The methods disagree on it if two put it in opposite orders, each by more than any stated margin, and it's otherwise too close to tell if one is within that margin. Signs are counted likewise. A percentage is null where the mean size is within the margin. Agreement between methods doesn't show that they're right.", "quantities": [{"quantity": "Si 2p3/2 binding energy from the clean face's vacuum level, in eV", "methods_and_checks": ["Plane-wave PAW DFT in VASP 6.6.1, as the difference of total energies with and without a core hole, corrected on a surface for the hole's periodic images. Each functional takes the same structure, which r²SCAN+rVV10 in our DFT code relaxed, mostly from a learned potential's proposal. Each element's binding energies are tied to one measured line, so the functionals' agreement on their size shows little, and it's their changes between members that test them. The runs have a frozen core, and on our test molecules r²SCAN's 2p shifts of Al, Si, P and S were on average 6 to 7% larger than all-electron PySCF's, by up to 0.6 eV, and some metals' were off by as large a share or more. A small shift whose initial- and final-state parts nearly cancel can be off by a larger one. A member with unlike atoms of an element gives the sort that its note names. Unless the quantity names an element, that atom can be of another element from one member to the next, as the one that binds comes first. Outside metals each face has its own zero, its vacuum level, so a change of binding energy between faces includes that of their potentials, and spectra wouldn't show it as it stands. Members can differ in their site and coverage, and their own records have the known errors."], "members": [{"member": "bare α-Al₂O₃(0001)", "note": "2p3/2 of Si in Cl3Si, bonded to 3 Cl, and to O of the surface; its sort is unchecked against measurements", "r²SCAN": 108.91, "HSE06": 108.97, "PBEsol": 108.69}, {"member": "bare amorphous Al₂O₃", "note": "2p3/2 of Si in Cl2Si, bonded to 2 Cl, and to 2 O of the surface; its sort is unchecked against measurements", "r²SCAN": 109.73, "HSE06": 109.79, "PBEsol": 109.46}], "agreement": {"margin": 0.1, "all methods": {"on_each_member's_sign": {"agree": 2, "disagree": 0}, "on_each_pair's_order": {"agree": 1, "disagree": 0}}, "HSE06 against r²SCAN": {"on_each_member's_sign": {"agree": 2, "disagree": 0}, "on_each_pair's_order": {"agree": 1, "disagree": 0}, "mean_difference": 0.06, "mean_absolute_difference_as_percent_of_the_mean_size": 0.1, "mean_absolute_difference_in_changes_between_members_as_percent_of_their_mean_size": 0.0}, "PBEsol against r²SCAN": {"on_each_member's_sign": {"agree": 2, "disagree": 0}, "on_each_pair's_order": {"agree": 1, "disagree": 0}, "mean_difference": -0.245, "mean_absolute_difference_as_percent_of_the_mean_size": 0.2, "mean_absolute_difference_in_changes_between_members_as_percent_of_their_mean_size": 6.1}}}, {"quantity": "shift from free SiCl4's Si bonded to 4 Cl, in eV", "methods_and_checks": ["Plane-wave PAW DFT in VASP 6.6.1, as the difference of total energies with and without a core hole, corrected on a surface for the hole's periodic images. Each functional takes the same structure, which r²SCAN+rVV10 in our DFT code relaxed, mostly from a learned potential's proposal. Each element's binding energies are tied to one measured line, so the functionals' agreement on their size shows little, and it's their changes between members that test them. The runs have a frozen core, and on our test molecules r²SCAN's 2p shifts of Al, Si, P and S were on average 6 to 7% larger than all-electron PySCF's, by up to 0.6 eV, and some metals' were off by as large a share or more. A small shift whose initial- and final-state parts nearly cancel can be off by a larger one. A member with unlike atoms of an element gives the sort that its note names. Unless the quantity names an element, that atom can be of another element from one member to the next, as the one that binds comes first. Outside metals each face has its own zero, its vacuum level, so a change of binding energy between faces includes that of their potentials, and spectra wouldn't show it as it stands. Members can differ in their site and coverage, and their own records have the known errors."], "members": [{"member": "bare α-Al₂O₃(0001)", "note": "2p3/2 of Si in Cl3Si, bonded to 3 Cl, and to O of the surface; counted from free SiCl4's Si bonded to 4 Cl; its sort is unchecked against measurements", "r²SCAN": -1.29, "HSE06": -1.31, "PBEsol": -1.3}, {"member": "bare amorphous Al₂O₃", "note": "2p3/2 of Si in Cl2Si, bonded to 2 Cl, and to 2 O of the surface; counted from free SiCl4's Si bonded to 4 Cl; its sort is unchecked against measurements", "r²SCAN": -0.47, "HSE06": -0.49, "PBEsol": -0.53}], "agreement": {"margin": 0.1, "all methods": {"on_each_member's_sign": {"agree": 2, "disagree": 0}, "on_each_pair's_order": {"agree": 1, "disagree": 0}}, "HSE06 against r²SCAN": {"on_each_member's_sign": {"agree": 2, "disagree": 0}, "on_each_pair's_order": {"agree": 1, "disagree": 0}, "mean_difference": -0.02, "mean_absolute_difference_as_percent_of_the_mean_size": 2.3, "mean_absolute_difference_in_changes_between_members_as_percent_of_their_mean_size": 0.0}, "PBEsol against r²SCAN": {"on_each_member's_sign": {"agree": 2, "disagree": 0}, "on_each_pair's_order": {"agree": 1, "disagree": 0}, "mean_difference": -0.035, "mean_absolute_difference_as_percent_of_the_mean_size": 4.0, "mean_absolute_difference_in_changes_between_members_as_percent_of_their_mean_size": 6.1}}}, {"quantity": "Cl 2p3/2 binding energy from the clean face's vacuum level, in eV", "methods_and_checks": ["Plane-wave PAW DFT in VASP 6.6.1, as the difference of total energies with and without a core hole, corrected on a surface for the hole's periodic images. Each functional takes the same structure, which r²SCAN+rVV10 in our DFT code relaxed, mostly from a learned potential's proposal. Each element's binding energies are tied to one measured line, so the functionals' agreement on their size shows little, and it's their changes between members that test them. The runs have a frozen core, and on our test molecules r²SCAN's 2p shifts of Al, Si, P and S were on average 6 to 7% larger than all-electron PySCF's, by up to 0.6 eV, and some metals' were off by as large a share or more. A small shift whose initial- and final-state parts nearly cancel can be off by a larger one. A member with unlike atoms of an element gives the sort that its note names. Unless the quantity names an element, that atom can be of another element from one member to the next, as the one that binds comes first. Outside metals each face has its own zero, its vacuum level, so a change of binding energy between faces includes that of their potentials, and spectra wouldn't show it as it stands. Members can differ in their site and coverage, and their own records have the known errors."], "members": [{"member": "bare α-Al₂O₃(0001)", "note": "2p3/2 of Cl in Cl3Si, bonded to Si, and to Al of the surface; its sort is unchecked against measurements", "r²SCAN": 205.86, "HSE06": 205.85, "PBEsol": 205.82}, {"member": "bare amorphous Al₂O₃", "note": "2p3/2 of Cl, bonded to Al of the surface; its sort is unchecked against measurements", "r²SCAN": 204.45, "HSE06": 204.44, "PBEsol": 204.46}], "agreement": {"margin": 0.1, "all methods": {"on_each_member's_sign": {"agree": 2, "disagree": 0}, "on_each_pair's_order": {"agree": 1, "disagree": 0}}, "HSE06 against r²SCAN": {"on_each_member's_sign": {"agree": 2, "disagree": 0}, "on_each_pair's_order": {"agree": 1, "disagree": 0}, "mean_difference": -0.01, "mean_absolute_difference_as_percent_of_the_mean_size": 0.0, "mean_absolute_difference_in_changes_between_members_as_percent_of_their_mean_size": 0.0}, "PBEsol against r²SCAN": {"on_each_member's_sign": {"agree": 2, "disagree": 0}, "on_each_pair's_order": {"agree": 1, "disagree": 0}, "mean_difference": -0.015, "mean_absolute_difference_as_percent_of_the_mean_size": 0.0, "mean_absolute_difference_in_changes_between_members_as_percent_of_their_mean_size": 3.5}}}, {"quantity": "shift from free SiCl4's Cl bonded to Si, in eV", "methods_and_checks": ["Plane-wave PAW DFT in VASP 6.6.1, as the difference of total energies with and without a core hole, corrected on a surface for the hole's periodic images. Each functional takes the same structure, which r²SCAN+rVV10 in our DFT code relaxed, mostly from a learned potential's proposal. Each element's binding energies are tied to one measured line, so the functionals' agreement on their size shows little, and it's their changes between members that test them. The runs have a frozen core, and on our test molecules r²SCAN's 2p shifts of Al, Si, P and S were on average 6 to 7% larger than all-electron PySCF's, by up to 0.6 eV, and some metals' were off by as large a share or more. A small shift whose initial- and final-state parts nearly cancel can be off by a larger one. A member with unlike atoms of an element gives the sort that its note names. Unless the quantity names an element, that atom can be of another element from one member to the next, as the one that binds comes first. Outside metals each face has its own zero, its vacuum level, so a change of binding energy between faces includes that of their potentials, and spectra wouldn't show it as it stands. Members can differ in their site and coverage, and their own records have the known errors."], "members": [{"member": "bare α-Al₂O₃(0001)", "note": "2p3/2 of Cl in Cl3Si, bonded to Si, and to Al of the surface; counted from free SiCl4's Cl bonded to Si; its sort is unchecked against measurements", "r²SCAN": -0.85, "HSE06": -0.87, "PBEsol": -0.88}, {"member": "bare amorphous Al₂O₃", "note": "2p3/2 of Cl, bonded to Al of the surface; counted from free SiCl4's Cl bonded to Si; its sort is unchecked against measurements", "r²SCAN": -2.26, "HSE06": -2.28, "PBEsol": -2.23}], "agreement": {"margin": 0.1, "all methods": {"on_each_member's_sign": {"agree": 2, "disagree": 0}, "on_each_pair's_order": {"agree": 1, "disagree": 0}}, "HSE06 against r²SCAN": {"on_each_member's_sign": {"agree": 2, "disagree": 0}, "on_each_pair's_order": {"agree": 1, "disagree": 0}, "mean_difference": -0.02, "mean_absolute_difference_as_percent_of_the_mean_size": 1.3, "mean_absolute_difference_in_changes_between_members_as_percent_of_their_mean_size": 0.0}, "PBEsol against r²SCAN": {"on_each_member's_sign": {"agree": 2, "disagree": 0}, "on_each_pair's_order": {"agree": 1, "disagree": 0}, "mean_difference": 0.0, "mean_absolute_difference_as_percent_of_the_mean_size": 1.9, "mean_absolute_difference_in_changes_between_members_as_percent_of_their_mean_size": 4.3}}}, {"quantity": "shift from the substrate's own line, of a surface atom that the species has changed, in eV", "methods_and_checks": ["Plane-wave PAW DFT in VASP 6.6.1, as the difference of total energies with and without a core hole, corrected on a surface for the hole's periodic images. Each functional takes the same structure, which r²SCAN+rVV10 in our DFT code relaxed, mostly from a learned potential's proposal. Each element's binding energies are tied to one measured line, so the functionals' agreement on their size shows little, and it's their changes between members that test them. The runs have a frozen core, and on our test molecules r²SCAN's 2p shifts of Al, Si, P and S were on average 6 to 7% larger than all-electron PySCF's, by up to 0.6 eV, and some metals' were off by as large a share or more. A small shift whose initial- and final-state parts nearly cancel can be off by a larger one. A member with unlike atoms of an element gives the sort that its note names. Unless the quantity names an element, that atom can be of another element from one member to the next, as the one that binds comes first. Outside metals each face has its own zero, its vacuum level, so a change of binding energy between faces includes that of their potentials, and spectra wouldn't show it as it stands. Members can differ in their site and coverage, and their own records have the known errors."], "members": [{"member": "bare α-Al₂O₃(0001)", "note": "1s of surface O bonded to 2 Al, and to Si of the species; its sort is unchecked against measurements", "r²SCAN": 2.16, "HSE06": 2.17, "PBEsol": 2.05}, {"member": "bare amorphous Al₂O₃", "note": "1s of surface O bonded to 2 Al, and to Si of the species; its sort is unchecked against measurements", "r²SCAN": 1.7, "HSE06": 1.73, "PBEsol": 1.67}], "agreement": {"margin": 0.1, "all methods": {"on_each_member's_sign": {"agree": 2, "disagree": 0}, "on_each_pair's_order": {"agree": 1, "disagree": 0}}, "HSE06 against r²SCAN": {"on_each_member's_sign": {"agree": 2, "disagree": 0}, "on_each_pair's_order": {"agree": 1, "disagree": 0}, "mean_difference": 0.02, "mean_absolute_difference_as_percent_of_the_mean_size": 1.0, "mean_absolute_difference_in_changes_between_members_as_percent_of_their_mean_size": 4.3}, "PBEsol against r²SCAN": {"on_each_member's_sign": {"agree": 2, "disagree": 0}, "on_each_pair's_order": {"agree": 1, "disagree": 0}, "mean_difference": -0.07, "mean_absolute_difference_as_percent_of_the_mean_size": 3.6, "mean_absolute_difference_in_changes_between_members_as_percent_of_their_mean_size": 17.4}}}]}